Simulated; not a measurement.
{"formula": "ScMg2Rh", "space_group": "P4mm", "property": "relaxed structure and formation energy", "method": {"name": "r²SCAN", "program": "dft", "known_error": "On alloys and other crystals with few anions or none in our tests, it missed measured formation enthalpies by 0.05 eV per atom and volumes by 1.5% on average. Its competing phases and elements may have used any of our builds. Put on one zero, their energies agreed within 0.13 meV per atom in nine of ten, but about one magnetic run in fifty ended in another state."}, "notes": ["A learned potential took the relaxation's first steps, and DFT finished it. No distortion of lower symmetry was looked for, except any that an order of spins or orbitals brings, so the crystal may be unstable against one.", "The hull is built from a list of measured and predicted phases of these elements, in the same method. Most of those were relaxed by a learned potential and then loosely by DFT, which in a few left the potential's cell as it was.", "In our tests the cohesive energies of 22 transition metals missed by 0.4 eV per atom on average, and a compound carries its elements' errors in proportion.", "The states at the Fermi level are averaged over about 0.1 eV.", "A label such as Mg1 counts that element's sites, in the structure's order.", "The formation energy is relative to hcp Sc (ferromagnetic in r²SCAN, unlike the real metal; the moments lower that metal by about 40 meV per Sc atom), hcp Mg and fcc Rh.", "Our list of phases has no other structure of this formula, so none was compared."], "values": {"formation_energy_eV_per_atom": -0.47, "energy_above_hull_meV_per_atom": 67, "cohesive_energy_eV_per_atom": 3.69, "band_gap_eV": 0.0, "states_at_fermi_level_per_eV_per_atom": 0.45, "unenhanced_sommerfeld_coefficient_mJ_per_K2_per_mol_of_atoms": 1.05, "density_g_per_cm3": 4.19, "volume_Å3_per_atom": 19.45, "magnetic_order": "none", "dimensions_of_bonding": 3, "is_polar": true, "nearest_neighbours_Å": {"Sc–Rh": 2.7, "Mg–Rh": 2.75, "Mg–Mg": 3.13}, "neighbours": {"Sc": "4 Rh at 2.70 Å, 5 Mg (1 at 3.03 and 4 at 3.30 Å) and 4 Sc at 3.20 Å", "Mg1": "4 Rh at 2.75 Å, 1 Sc at 3.03 Å and 8 Mg (4 at 3.13 and 4 at 3.20 Å)", "Mg2": "8 Mg (4 at 3.13 and 4 at 3.20 Å) and 4 Sc at 3.30 Å", "Rh": "4 Sc at 2.70 Å and 4 Mg at 2.75 Å"}, "shortest_distances_of_other_pairs_Å": {"Rh–Rh": 3.2}, "lowest_mixture_of_other_formulas": [{"formula": "ScRh", "space_group": "Pm-3m", "share_of_atoms": 0.5, "formation_energy_eV_per_atom": -1.075, "structure_is_from": "the Materials Project"}, {"formula": "Mg", "share_of_atoms": 0.5}], "energy_above_that_mixture_meV_per_atom": 67}, "structure": {"cell": {"a": 3.198, "c": 7.609}, "sites": [["Sc", "1a", 0, 0, 0], ["Mg", "1a", 0, 0, 0.3987], ["Mg", "1b", 0.5, 0.5, 0.6837], ["Rh", "1b", 0.5, 0.5, 0.1931]], "relaxed_in": "r²SCAN", "before_relaxation": {"source": "a calculated one from the Alexandria database", "space_group": "P4mm", "cell": {"a": 3.247, "c": 7.4}, "sites": [["Sc", "1a", 0, 0, 0], ["Mg", "1a", 0, 0, 0.4088], ["Mg", "1b", 0.5, 0.5, 0.6899], ["Rh", "1b", 0.5, 0.5, 0.1958]]}}, "notes_on_the_results": {"notes": ["No lower state came from starting with parallel or opposed spins."]}, "run_times": {"relaxation_and_ground_state": ["The learned potential PET-MAD, first guess at the structure, which DFT may not use (4 atoms): 10 s on 4 vCPUs (Intel Xeon).", "r²SCAN single point, 11 runs: from 5 s (4 atoms, 512 k-points, light settings) to 25 s (8 atoms, 243 k-points, spin-polarised, light settings) on 4 vCPUs, summing to 2.1 min.", "r²SCAN relaxation (4 atoms, 486 k-points, 6 steps): 12 s on 4 vCPUs (Intel Xeon).", "r²SCAN relaxation (4 atoms, 2,700 k-points, 5 steps): 21 s on 16 vCPUs (Intel Xeon).", "r²SCAN single point with band energies (4 atoms, 576 k-points, bands at 270 k-points): 28 s on 4 vCPUs (Intel Xeon).", "Together these used 18 vCPU-minutes."]}}